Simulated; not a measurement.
{"material": "amorphous Ta₇₀C₃₀", "nominal_atomic_percent": {"C": 30, "Ta": 70}, "how_its_cells_were_made": "The learned potential PET-MAD-S 1.6 cooled 6 melts of about 100 atoms (starting temperature 4500 K) at 120 to 370 K/ps, with its pressure corrected to DFT's, to 45% of their starting temperature, and then to 300 K in a few ps. VASP, in r²SCAN at one k-point, without spin, then relaxed each glass's atoms and volume at 0 K. So fast a quench leaves more disorder than a real glass has, and the composition may really crystallise or unmix.", "cells": 6, "density": {"method": "The volume that VASP's r²SCAN gave after the learned potential's quench.", "known_error": "Against 31 measured amorphous metals it was 3% high on average, and its root-mean-square error in a change was 9%.", "g_per_cm3": 14.8}, "resistivity": {"method": "Calculated by the Kubo–Greenwood formula, in r²SCAN without spin, by our plane-wave PAW DFT code, at 500 eV on a shifted 3×3×3 mesh. The formula's delta function is broadened to a half-width of 0.1 eV at 1/e of its height. The cells' conductivities are averaged over the axes and then over the cells. The structure is VASP's relaxed one, with no thermal motion, so the temperature enters only by the Fermi function. Spin–orbit coupling, localisation beyond the cell, and a real sample's impurities, voids and surfaces are left out.", "known_error": "It narrowly missed our bar on 93 measured amorphous metals with under 40% of Mn, Fe and Co. It was about 10% low on average, and the root-mean-square error of the logarithm was 26% (32% among films), against 53% for one constant. By a split made afterwards, the 71 that are based on transition metals give 21% against 28%, with 83% of clearly different pairs in the right order, where our bar is 85%. All ten that measure over 300 µΩ cm came out at 0.4 to 0.7 of that. Only one of the 93 held nitrogen, and none was a boride or phosphide of an early transition metal.", "numerical_tests": "In tests on other cells, a 4×4×4 mesh moved seven resistivities by −2 to +7%. In PBEsol, 200 atoms moved three glasses' by about 1%, and raised a better conductor's by 19%. Our own sum on VASP's matrix elements agreed within 3% in three cells, in r²SCAN and PBEsol.", "cautions": ["Some of these results are doubtful; see the notes after them."], "at_300_k_microohm_cm": 192.0, "its_standard_error_over_the_cells": 4.0, "by_cell_microohm_cm": {"1": 205.0, "2": 178.0, "3": 194.0, "4": 188.0, "5": 192.0, "6": 198.0}, "at_other_broadenings_microohm_cm": {"0.05 eV": 208.0, "0.2 eV": 192.0, "0.4 eV": 188.0}, "notes_on_the_results": {"cautions": ["In cells 1 and 6, the program found no broadening at which the conductivity is level at 300 K.", "Among the checked alloys that were calculated at 100 to 200 µΩ cm, one constant did as well as this method (22%), so a small difference from another such alloy may not be real."]}}, "thermal_conductivity": {"method": "The electrons' part is from the same Kubo–Greenwood sums, in r²SCAN without spin, by our plane-wave PAW DFT code. The vibrations' part is by the harmonic theory of Allen and Feldman, in r²SCAN without spin, by our plane-wave PAW DFT code. That relaxed the atoms of cells 1 and 2 again, and found the force constants by perturbation theory, at 500 eV and Γ with the levels smeared by 0.2 eV. They were interpolated to 4×4×4 wavevectors, and the theory's delta function was given a standard deviation of 0.53 meV. The structure is frozen at every temperature. Anharmonicity and the long free paths of sound waves are left out.", "known_error": "It failed our check on 17 totals from laboratories, with a root-mean-square error of the logarithm of 44%, against 42% for a guess from one resistivity for all. Without one paper's three Fe–Sn films, whose values are indirect, those are 27 and 39%. By a split made afterwards, the seven non-magnetic ones, all bulk glasses of Zr or Pd, give 9 and 15%, but are too few to judge by. The electrons' part has the resistivity's error. In five non-magnetic glasses the vibrations' part was 0.4 to 0.8 of what the measured total leaves after the Wiedemann–Franz law. Only room temperature was compared.", "total_at_300_k_w_per_m_k": 4.32, "electrons_part_at_300_k_w_per_m_k": 3.81, "their_lorenz_number_v2_per_k2": 2.44e-08, "vibrations_part_at_300_k_w_per_m_k": 0.51, "total_by_temperature_w_per_m_k": {"100 K": 1.69, "150 K": 2.37, "200 K": 3.03, "250 K": 3.68, "300 K": 4.32, "400 K": 5.59, "500 K": 6.84, "600 K": 8.09}}, "thermopower": {"method": "The same Kubo–Greenwood sums, in r²SCAN without spin, by our plane-wave PAW DFT code.", "known_error": "It isn't converged in the mesh or the broadening, and halving or doubling that flipped its sign in about a third of 270 alloys. In three papers' nine glasses, eight of them based on Ca or Ga, its sign was right, and its root-mean-square error was 4 µV/K, against 6 for guessing zero. It didn't follow their changes with composition.", "at_300_k_microvolt_per_k": -0.9, "its_standard_error_over_the_cells": 1.0, "at_other_broadenings_microvolt_per_k": {"0.05 eV": -5.4, "0.2 eV": -0.2}}, "density_of_states": {"method": "Our sums over the same levels, in r²SCAN without spin, by our plane-wave PAW DFT code, each broadened by exp(−x²/s²) with s = 0.15 eV, and counting both spins.", "known_error": "It wasn't checked against measurements. A measured Sommerfeld coefficient is larger than the bare one, by the electrons' coupling to vibrations and spins.", "at_the_fermi_level_per_ev_and_atom": 0.46, "bare_sommerfeld_coefficient_mj_per_k2_and_mole_of_atoms": 1.1, "by_depth_below_the_fermi_level_per_ev_and_atom": {"0.5 eV": 0.56, "1 eV": 0.67, "1.5 eV": 0.76, "2 eV": 0.79, "2.5 eV": 0.76, "3 eV": 0.59, "3.5 eV": 0.5, "4 eV": 0.63, "4.5 eV": 0.62, "5 eV": 0.52, "5.5 eV": 0.45, "6 eV": 0.45, "6.5 eV": 0.44, "7 eV": 0.25, "7.5 eV": 0.0, "8 eV": 0.0}}, "thermodynamics": {"method": "Our harmonic sums over the modes of cells 1 and 2, in r²SCAN without spin, by our plane-wave PAW DFT code, at constant volume and with no part for electrons or spins.", "known_error": "They weren't checked against measurements. They leave out anharmonicity, expansion, the glass transition and the configurational entropy.", "heat_capacity_j_per_g_k": {"100 K": 0.1, "150 K": 0.124, "200 K": 0.14, "250 K": 0.151, "300 K": 0.16, "400 K": 0.171, "500 K": 0.177, "600 K": 0.181}, "vibrational_entropy_at_300_k_j_per_k_and_mole_of_atoms": 29.0, "zero_point_energy_mev_per_atom": 50.3}, "notes_on_the_results": {"remarks": ["1 of the 6 melts showed Bragg peaks at first, and ended amorphous only when cooled again, faster."]}, "run_times": ["r²SCAN ground state and Kubo–Greenwood sums in our DFT code, 6 runs (100 atoms): 190 to 232 s each on 16 vCPUs (AMD EPYC).", "r²SCAN relaxation, perturbation theory and Allen–Feldman sums in our DFT code, 2 runs (100 atoms): 533 to 607 s each on 16 vCPUs (AMD EPYC)."]}